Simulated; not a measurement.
{"formula": "BaSr2AlO4F", "space_group": "I4/mcm", "property": "point defect", "of": {"defect": "Si on Al's site"}, "method": {"name": "HSE06 supercell at one k-point, with the atoms held where r²SCAN left them after a search in PBEsol, and corrected for its size", "program": "VASP 6.6.1, with our DFT code for the band gap and the permittivities, and pydefect 0.10.1 for the correction", "known_error": "Twenty donors' levels were 0.13 eV from measured ones on average, but the eight deeper than 0.1 eV were 0.3 off and the worst 1.2."}, "notes": ["Charges from +1 to −3 were calculated, in a supercell of 72 atoms whose images lie 9.8 Å apart. There, at one mean-value k-point, away from Γ, VASP relaxed 15 defect structures with PBEsol, and then, with r²SCAN, the best at each charge that the defect held. A relaxation stops, often at its first step in the second functional, once it is predicted to gain under 4 meV more in the first or 8 meV in the second, and that gain is counted. One that runs out of steps may have up to 50 meV left. The size correction (after Kumagai and Oba) uses a static permittivity of 12.2 to 13.9 by axis.", "Only the nearest neighbours are listed, so longer bonds may be left out.", "The remaining notes are on the crystal's structure and ground state.", "The gap in r²SCAN is typically 20 to 30% too narrow, by our tests."], "caution": "Some of these results are doubtful; see the notes after them.", "structure": {"cell": {"a": 6.901, "c": 11.206}, "sites": [["Ba", "4a", 0, 0, 0.25], ["Sr", "8h", 0.1688, 0.6688, 0], ["Al", "4b", 0, 0.5, 0.25], ["O", "16l", 0.1385, 0.6385, 0.3535], ["F", "4c", 0, 0, 0]], "relaxed_in": "r²SCAN", "starting_structure": "a calculated one from the Materials Cloud three-dimensional crystals database, as copied in the data set Massive Atomic Diversity"}, "values": {"host_band_gap_eV": 6.12, "stable_charges": null, "transition_levels": [{"charges": "+1/-1", "above_valence_band_eV": null, "below_conduction_band_eV": null}]}, "ground_state": {"method": "r²SCAN", "program": "our DFT code", "energy_above_hull_meV_per_atom": 0, "magnetic_order": "none"}, "notes_on_the_results": {"notes": ["VASP then ran HSE06 on four of the defect's structures and on the perfect cell, with the atoms held. Those are the states that were stable in r²SCAN or might become so, and the hybrid hasn't tested any other charge. The valence-band top is the perfect cell's highest level, moved by r²SCAN's step from its k-point to the true top, and the gap of 6.1 eV is HSE06's by our DFT code.", "The study in r²SCAN has these doubts. At a charge of −1, but for the move of the conduction-band bottom to HSE06's, electrons are bound hardly more deeply than in the perfect crystal, if at all, and may lie on the host. So that charge isn't counted. Whether a charge more negative than +1 is stable isn't known, since that turns on an energy that this method can't give. The hybrid ran only on its structures, so a level beside a charge of −1 isn't settled here either.", "As the Fermi level rises through the gap, the defect's charge seems to go from +1 to −1. (+1/−1) isn't settled: at a charge of 0, the search for a trapped electron found only one that has at most a quarter of its orbital on any one atom, and whose depth this method can't give. Such a carrier can still be a small polaron that one atom shares with its neighbours. By r²SCAN or r²SCAN+rVV10, with the self-interaction taken out, most that we examined had over two thirds of their orbital on seven atoms. Whatever that state's energy, the charges +1 and −1 cross 5.74 eV above the valence-band top and 0.38 eV below the conduction-band bottom, so the donor level is at least that deep. The charge of −1 may not be stable at all, since the state at a charge of 0 may lie lower.", "Counting from the valence-band top, the study from r²SCAN's energies, in the same gap, has (+1/−1) unsettled at 5.73 eV. Not all of that study's levels are settled.", "At a charge of +1, it has 4 O at 1.65 Å, where Al had 4 O at 1.78 Å. At a charge of −1, it has 3 O at 1.74 Å, where Al had 4 O at 1.78 Å (of which 1 O is now 2.49 Å away), and lies 0.4 Å off the site.", "HSE06 often makes so wide a gap too narrow, by a few tenths of an eV or, in the widest, by over 2 eV, so levels may lie further from one edge or both than is given, and one just inside the true gap may be missed."]}, "run_times": {"this_property": ["Our DFT code, r²SCAN single point (18 atoms, 32 k-points): 8 s on 4 vCPUs (AMD EPYC).", "Our DFT code, HSE06 single point with band energies (18 atoms, 3×3×3 k-mesh, bands at 2 k-points): 40 s on 16 vCPUs (AMD EPYC).", "Our DFT code, r²SCAN single point with band energies (18 atoms, 75 k-points, bands at 4 k-points): 9 s on 4 vCPUs (AMD EPYC).", "Our DFT code, r²SCAN DFPT Γ-point phonons, permittivity and Born charges with their ground state (18 atoms, 32 k-points, further k-points of its own for the field's response): 32 s on 16 vCPUs (AMD EPYC).", "pydefect, finite-size charge corrections, 27 runs: 2 to 4 s each on 4 vCPUs, summing to 74 s.", "Its runs, timed or not, include those on the perfect crystal, and the semilocal search for the defect's structures."]}}